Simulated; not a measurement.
{"series": "Co(CH3CH(CH3)NC(CH2)NCH(CH3)CH3)(iPr-amd)* → Co(iPr-amd)* + CH3CH(CH3)NC(CH2)NCH(CH3)CH3* (iPr-amd is N,N'-diisopropylacetamidinate, C8H17N2), on the clean faces of conductors", "what_changes": "the face", "about": "These values are gathered from the members' own records, and the series may have further members that aren't given here. A pair of members is compared in the methods that have both. The methods disagree on it if two put it in opposite orders, each by more than any stated margin, and it's otherwise too close to tell if one is within that margin. Signs are counted likewise. A percentage is null where the mean size is within the margin. Agreement between methods doesn't show that they're right.", "quantities": [{"quantity": "the reaction's energy, in eV", "methods_and_checks": ["Plane-wave PAW DFT. rev-vdW-DF2 made the structures and vibrations, from starts that learned potentials proposed, and r²SCAN+rVV10, optB88-vdW and RPBE are single points on those structures. optB88-vdW is close kin to rev-vdW-DF2, so their agreement shows little, and RPBE has no dispersion, so it binds large fragments too weakly. A star marks what is adsorbed. Each fragment is alone in its cell on a clean face, where a film that grows is crowded and rough. Energies are electronic, with no zero-point energy unless they say so. Against 9 binding energies of H, O and small molecules on Ru, Rh and Ir, derived from measurements, the mean absolute error was 0.33 eV (29% of the mean size) in rev-vdW-DF2, 0.49 (43%) in r²SCAN+rVV10, 0.33 (29%) in optB88-vdW and 0.29 (25%) in RPBE. In rev-vdW-DF2, all of them were too strong. RPBE's error is mostly that of NH₃ and two alkanes, which it binds too weakly or not at all. In rev-vdW-DF2, 7 differences between them of over 0.2 eV (0.61 on average) were 25% off, and 100% had the right sign. So rev-vdW-DF2 missed our pass mark (0.2 eV and 25%, with differences under 50% off and 85% right in sign). Trends between faces are barely tested. No measured case had a halogen, a precursor or a large ligand, or was on Mo or a compound. In all 26 whole reactions that were checked against tabulated enthalpies (of metal halides, carbonyls and RuO₄), all four methods put the way from the gaseous precursor to the film too far uphill, by a mean 1.6 to 1.9 eV a molecule (47% to 57% of the mean size). Their spread doesn't show this error, and how it's shared among the steps is unknown."], "members": [{"member": "CoSi₂(110)", "rev-vdW-DF2": -2.59, "r²SCAN+rVV10": -2.78, "optB88-vdW": -2.3, "RPBE": -2.26}, {"member": "CoSi₂(111)", "rev-vdW-DF2": -1.75, "r²SCAN+rVV10": -1.21, "optB88-vdW": -1.63, "RPBE": -2.23}], "agreement": {"margin": 0.05, "all methods but RPBE": {"on_each_member's_sign": {"agree": 2, "disagree": 0}, "on_each_pair's_order": {"agree": 1, "disagree": 0}}, "all methods": {"on_each_member's_sign": {"agree": 2, "disagree": 0}, "on_each_pair's_order": {"agree": 0, "disagree": 0, "too_close_to_tell": 1}}, "r²SCAN+rVV10 against rev-vdW-DF2": {"on_each_member's_sign": {"agree": 2, "disagree": 0}, "on_each_pair's_order": {"agree": 1, "disagree": 0}, "mean_difference": 0.175, "mean_absolute_difference_as_percent_of_the_mean_size": 16.8, "mean_absolute_difference_in_changes_between_members_as_percent_of_their_mean_size": 86.9}, "optB88-vdW against rev-vdW-DF2": {"on_each_member's_sign": {"agree": 2, "disagree": 0}, "on_each_pair's_order": {"agree": 1, "disagree": 0}, "mean_difference": 0.205, "mean_absolute_difference_as_percent_of_the_mean_size": 9.4, "mean_absolute_difference_in_changes_between_members_as_percent_of_their_mean_size": 20.2}, "RPBE against rev-vdW-DF2": {"on_each_member's_sign": {"agree": 2, "disagree": 0}, "on_each_pair's_order": {"agree": 0, "disagree": 0, "too_close_to_tell": 1}, "mean_difference": -0.075, "mean_absolute_difference_as_percent_of_the_mean_size": 18.7, "mean_absolute_difference_in_changes_between_members_as_percent_of_their_mean_size": 96.4}}}, {"quantity": "the barrier, as the rise from the reactants to the highest of them, the top and the products, in eV", "methods_and_checks": ["Plane-wave PAW DFT. rev-vdW-DF2 made the structures and vibrations, from starts that learned potentials proposed, and r²SCAN+rVV10, optB88-vdW and RPBE are single points on those structures. optB88-vdW is close kin to rev-vdW-DF2, so their agreement shows little, and RPBE has no dispersion, so it binds large fragments too weakly. A star marks what is adsorbed. Each fragment is alone in its cell on a clean face, where a film that grows is crowded and rough. Energies are electronic, with no zero-point energy unless they say so. Against 15 barriers of small molecules on Ru, Rh, Ir and NiAl, derived from measurements (three are those of functionals that match molecular beams, one of them RPBE), the mean absolute error was 0.41 eV (46% of the mean size) in rev-vdW-DF2, 0.50 (55%) in r²SCAN+rVV10, 0.35 (39%) in optB88-vdW and 0.16 (18%) in RPBE. On average rev-vdW-DF2 put the 7 from the gas 0.56 eV (77%) too low, the 5 splittings on the surface 0.29 eV (31%) too low and the 3 recombinations 0.28 eV (22%) too high. In rev-vdW-DF2, 29 differences between them of over 0.2 eV (0.87 on average) were 58% off, and 86% had the right sign. So rev-vdW-DF2 missed our pass mark (0.2 eV and 25%, with differences under 50% off and 85% right in sign). RPBE met it. Trends between faces are barely tested. No measured case had a halogen, a precursor or a large ligand, or was on Mo or a silicide. In all 26 whole reactions that were checked against tabulated enthalpies (of metal halides, carbonyls and RuO₄), all four methods put the way from the gaseous precursor to the film too far uphill, by a mean 1.6 to 1.9 eV a molecule (47% to 57% of the mean size). Their spread doesn't show this error, and how it's shared among the steps is unknown."], "members": [{"member": "CoSi₂(110)", "note": "In DFT a rough band between a minimum of the reactants and one of the products showed no saddle above both, so the top is the highest minimum on it.", "rev-vdW-DF2": 0.15, "r²SCAN+rVV10": 0.0, "optB88-vdW": 0.19, "RPBE": 0.45}, {"member": "CoSi₂(111)", "rev-vdW-DF2": 0.63, "r²SCAN+rVV10": 0.66, "optB88-vdW": 0.63, "RPBE": 0.45}], "agreement": {"margin": 0.05, "all methods but RPBE": {"on_each_member's_sign": {"agree": 1, "disagree": 0, "too_close_to_tell": 1}, "on_each_pair's_order": {"agree": 1, "disagree": 0}}, "all methods": {"on_each_member's_sign": {"agree": 1, "disagree": 0, "too_close_to_tell": 1}, "on_each_pair's_order": {"agree": 0, "disagree": 0, "too_close_to_tell": 1}}, "r²SCAN+rVV10 against rev-vdW-DF2": {"on_each_member's_sign": {"agree": 1, "disagree": 0, "too_close_to_tell": 1}, "on_each_pair's_order": {"agree": 1, "disagree": 0}, "mean_difference": -0.06, "mean_absolute_difference_as_percent_of_the_mean_size": 23.1, "mean_absolute_difference_in_changes_between_members_as_percent_of_their_mean_size": 37.5}, "optB88-vdW against rev-vdW-DF2": {"on_each_member's_sign": {"agree": 2, "disagree": 0}, "on_each_pair's_order": {"agree": 1, "disagree": 0}, "mean_difference": 0.02, "mean_absolute_difference_as_percent_of_the_mean_size": 5.1, "mean_absolute_difference_in_changes_between_members_as_percent_of_their_mean_size": 8.3}, "RPBE against rev-vdW-DF2": {"on_each_member's_sign": {"agree": 2, "disagree": 0}, "on_each_pair's_order": {"agree": 0, "disagree": 0, "too_close_to_tell": 1}, "mean_difference": 0.06, "mean_absolute_difference_as_percent_of_the_mean_size": 61.5, "mean_absolute_difference_in_changes_between_members_as_percent_of_their_mean_size": 100.0}}}]}